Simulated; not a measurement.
{"formula": "Li3NpS4", "space_group": "P2/c", "property": "band gap", "method": {"name": "HSE06, without phonons or spin–orbit coupling", "program": "dft", "known_error": "We have no test on such magnets, and in our tests on four magnetic dioxides of actinides HSE06 missed the measured gap by 0.3 eV on average."}, "notes": ["Whether the gap is direct is judged in the zone of the magnetic cell, which is twice as large as the crystal's primitive cell and folds its bands.", "Spin–orbit coupling, which is left out, splits a partly filled f shell, and may change this gap markedly.", "The remaining notes are on the crystal's structure and ground state.", "A partly filled 5f shell has several states in r²SCAN, and a calculation can end in one that is up to 0.1 eV per atom above the lowest, with another gap and another ranking of the magnetic orders.", "The ground state's moments on neptunium are the spins alone, without the orbital moments that spin–orbit coupling brings. The real moments on neptunium, and their order, may be quite different, or they may vanish.", "r²SCAN puts the filled 5f levels of neptunium too high and the empty ones too low, so the real gap may be much wider than r²SCAN's.", "r²SCAN can choose the wrong magnetic order, or give one to a crystal that really has none."], "structure": {"cell": {"a": 6.459, "b": 7.55, "c": 6.606, "beta": 110.25}, "sites": [["Li", "2e", 0, 0.1047, 0.25], ["Li", "2e", 0, 0.641, 0.25], ["Li", "2f", 0.5, 0.8827, 0.25], ["Np", "2f", 0.5, 0.3581, 0.25], ["S", "4g", 0.2469, 0.1273, 0.0119], ["S", "4g", 0.2624, 0.3862, 0.5005]], "relaxed_in": "r²SCAN", "starting_structure": "a calculated one from the Alexandria database"}, "values": {"band_gap_eV": 0.99, "gap_type": "indirect", "least_direct_gap_eV": 1.2, "band_gap_with_spin_orbit_eV": null}, "ground_state": {"method": "r²SCAN", "program": "dft", "energy_above_hull_meV_per_atom": 42, "band_gap_eV": 0.64, "band_gap_with_spin_orbit_eV": 0.52, "magnetic_order": "antiferromagnetic"}, "notes_on_the_results": {"notes": ["HSE06 with spin–orbit coupling isn't set up here for magnets. The change that the coupling makes in r²SCAN would leave a gap of 0.87 eV, but what it does to this partly filled shell there needn't hold in HSE06."]}, "run_times": {"this_property": ["HSE06 single point with band energies, 2 runs (32 atoms, 18 k-points, bands at 9 k-points, spin-polarised): 9.2 to 16 min each on 32 vCPUs.", "PBEsol+U single point, 2 runs (32 atoms, 4 k-points, spin-polarised): 17 to 21 s each on 4 vCPUs (Intel Xeon).", "PBEsol+U search for the lowest filling of the orbitals (32 atoms, 4 k-points, spin-polarised, light settings): 37 s on 4 vCPUs (Intel Xeon).", "Together these used 13 vCPU-hours."]}}